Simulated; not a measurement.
{"formula": "Rb2Cu3MgF12", "space_group": "R-3m", "property": "magnetocrystalline anisotropy and orbital moments", "method": {"name": "r²SCAN with spin–orbit coupling, by second variation with a local stand-in for r²SCAN's exchange–correlation kernel in the spins' response", "program": "dft", "known_error": "On 20 ferromagnetic metals in our tests, given their measured structures and orders, it had the measured easy direction for 15 and the anisotropy constant within a factor of two for 10, but another order can reverse its sign."}, "notes": ["These values belong to the calculated collinear order, which may well not be the real one, and another order would have others.", "The finest k-mesh has 1,296 points, with 145 empty bands and a smearing of 0.1 eV.", "An element's sites are numbered as they come in the structure.", "The remaining notes are on the crystal's structure and ground state.", "Without a U, r²SCAN can turn an insulating oxide or halide with moments into a metal.", "r²SCAN can give a metal moments that are too large, or that the real one lacks, and can choose the wrong order."], "caution": "The crystal's structure or ground state is in some doubt; see the notes after the results.", "structure": {"cell": {"a": 7.206, "c": 17.245}, "sites": [["Rb", "6c", 0, 0, 0.3721], ["Cu", "9d", 0.5, 0, 0.5], ["Mg", "3a", 0, 0, 0], ["F", "18h", 0.1297, 0.8703, 0.1885], ["F", "18h", 0.1336, 0.8664, 0.9391]], "relaxed_in": "r²SCAN", "starting_structure": "a calculated one from the Alexandria database"}, "values": {"anisotropy_constant_MJ_per_m3": null}, "ground_state": {"method": "r²SCAN", "program": "dft", "energy_above_hull_meV_per_atom": 0, "magnetic_order": "ferrimagnetic", "kind_of_order_is_decided_in_this_method": false}, "notes_on_the_results": {"notes": ["None of the figures below is given as a value, since it is an oxide or a halide that comes out as a metal, which is often false and then spoils the anisotropy.", "Spin–orbit coupling is added to the collinear state by second variation. In r²SCAN the spin moments within atomic spheres are Cu 1.06 and −1.07; F1 0.14 and 0.00; F2 0.10 and −0.09 μB. The net spin moment gives μ₀M = 0.07 T.", "The easiest direction comes out as [−1 1 −0.10]. Spins along [110] cost 0.113 meV per magnetic atom more, and along [−0.20 0.20 1], the hardest, 0.153. The barrier between the first two is K = 0.211 MJ/m³, to within about 0.023 from the k-points and their smearing. The order has less symmetry than the crystal, and these directions are for one of its domains.", "Orbital moments within atomic spheres, in second variation, with the spins along [−1 1 −0.10] and then along [110], and positive where parallel to the atom's spin: Cu 0.069 and 0.074; F1 −0.002 and 0.000 μB.", "In the calculated order, spins are opposed in 2/3 of the Cu–Cu pairs at 3.60 Å. The real crystal's pattern can be another.", "The remaining notes are on the crystal's structure and ground state.", "The magnetic order is undecided, since the lowest states are too close to rank with confidence.", "In its magnetic order, a distortion strains the crystal by up to 1.0% and shifts atoms by up to 0.02 Å, which is averaged out in the structure that is given.", "The ground state's Fermi level lies about 0.4 eV above a gap of about 0.7 eV, with 1 electron between them for every 18 atoms."]}, "run_times": {"this_property": ["r²SCAN single point with force-theorem magnetic anisotropy, 2 runs (18 atoms, 162 k-points, spin-polarised): 50 s and 8.2 min (1,296-point k-mesh for the non-self-consistent bands) on 16 vCPUs.", "pymatgen, Ewald sums of magnetic dipoles: 1 s on 4 vCPUs (AMD EPYC).", "Together these used 2.4 vCPU-hours."]}}